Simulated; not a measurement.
{"formula": "MnFe3", "space_group": "I4/mmm", "property": "magnetic moments under pressure", "method": {"name": "r²SCAN, from cells of slightly less and more volume with the shape and atoms relaxed, at 0 K", "program": "dft", "known_error": "In our tests of r²SCAN on three strongly magnetic metals, the net moment's fall with pressure was within 12% of the measured one in two of them, but three times too small in YFe₂, and in 29 crystals whose d ln m/d ln V was 1 or more, another meta-GGA found no magnetic order in half, and typically differed by a factor of two in the rest."}, "notes": ["The remaining notes are on the crystal's structure and ground state.", "r²SCAN puts the magnetic metals Cr, Fe and Co too low in energy beside many of their compounds, so one that has been made can seem unstable, most of all where that element is among its competing phases.", "r²SCAN can give a metal moments that are too large, or that the real one lacks, and can choose the wrong order."], "caution": "The crystal's structure or ground state is in some doubt; see the notes after the results.", "structure": {"cell": {"a": 4.118, "c": 11.878}, "sites": [["Mn", "4e", 0, 0, 0.1249], ["Fe", "4c", 0, 0.5, 0], ["Fe", "4d", 0, 0.5, 0.25], ["Fe", "4e", 0, 0, 0.3729]], "relaxed_in": "r²SCAN", "starting_structure": "a calculated one from the Alexandria database"}, "values": {"log_moment_slope_with_log_volume": 0.47, "hydrostatic_bulk_modulus_GPa": 146}, "ground_state": {"method": "r²SCAN", "program": "dft", "energy_above_hull_meV_per_atom": 121, "magnetic_order": "ferromagnetic"}, "notes_on_the_results": {"notes": ["With 2% less and more volume (steps of 0.02 in ln V), and the shape and atoms relaxed, in the same magnetic order, the pressure changes by +3.13 and −2.72 GPa, which is a bulk modulus of 146 GPa. Each 1% of volume changes a by 0.25% and c by 0.49%.", "The integral of the spin density's size, which is 3.22 μB per atom, changes by −0.90% when squeezed and by +0.98% when stretched, so d ln m/d ln V is 0.47. The net moment changes by −0.081 and +0.098 μB per formula unit.", "The remaining notes are on the crystal's structure and ground state.", "The crystal's relaxation moved far from the starting structure.", "Another structure of this formula, one from the Materials Project in space group P4/mmm, lies 42 meV per atom below the crystal."]}, "run_times": {"this_property": ["r²SCAN relaxation in a fixed cell, 7 runs (8 atoms, 864 k-points, spin-polarised): from 10 s to 22 s (both of those: 3 steps) on 16 vCPUs, summing to 1.8 min."]}}